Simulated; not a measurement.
{"step": "MoH2Cp2* + H* → MoH2(Cp)* + CpH*", "abbreviations": {"CpH": "cyclopentadiene, C5H6", "Cp": "cyclopentadienyl, C5H5"}, "face": "Mo₃Si(110)", "about": "Part of a network of reactions for the thermal atomic layer deposition of Mo3Si on itself. The slab was cut from the crystal at rev-vdW-DF2's lattice (a = 4.891 Å), and is 6.7 Å thick, with its lowest 44% of atoms held and Si outermost. In rev-vdW-DF2 it had the lowest surface energy of 15 endings of 5 low-index faces that aren't polar, each in its smallest cell, at chemical potentials midway between those of the film's equilibria with its two neighbouring solids. In rev-vdW-DF2's tests of this slab with Cl, CO and an adatom, a finer k-mesh than the energies' moved an energy of adsorption by up to 0.008 eV (0.5%), a wider cell (where the site was the same) by 0.005 eV (0.3%), and more held layers by 0.05 eV (3.1%), where the percentages are of those energies' mean size.", "method": "Plane-wave PAW DFT in our DFT code. rev-vdW-DF2 made the structures and vibrations, from starts that learned potentials proposed, and r²SCAN+rVV10, optB88-vdW and RPBE are single points on those structures. optB88-vdW is close kin to rev-vdW-DF2, so their agreement shows little, and RPBE has no dispersion, so it binds large fragments too weakly. A star marks what is adsorbed. Each fragment is alone in its cell on a clean face, where a film that grows is crowded and rough. Energies are electronic, with no zero-point energy unless they say so. The slab is Mo72Si36, with its lowest 48 atoms held, in a cell of 2.03 nm² by 25 Å, with a dipole correction. Its k-mesh is 2×2 shifted for structures and 2×2 shifted for energies, which are extrapolated from a Gaussian smearing of 0.2 eV. Each energy had a search for lower electronic states. rev-vdW-DF2's also tested for a magnet, and the other methods have spin only where it found one. Wavenumbers are with the slab held still, so by the reduced mass the stretch of a bond to one of its atoms is too low, by up to about half where that atom is much the lighter. Reactants and products are each at their lowest found, and apart, from runs that aren't among those timed here. For a metal complex that any cycle doses, a whole silane, H2, O2, O3 and N2O, that is only among the forms in which it lands from the gas. Atoms count as bonded within 1.22 times the sum of their covalent radii plus 0.1 Å, and hollows of different stacking aren't told apart.", "search": "The learned potential PET-MAD began 64 scans, and refined the lowest. Another learned potential climbed from 32 copies of the lowest tops. DFT tried 2 of the lowest paths, and a lower one may exist. Moves between sites and conformers are taken to be faster than the step. One calculator jumped between all these structures, which is the likely cause of any warning on its trajectory's energy.", "known_errors": ["Against 15 barriers of small molecules on Ru, Rh, Ir and NiAl, derived from measurements (three are those of functionals that match molecular beams, one of them RPBE), the mean absolute error was 0.41 eV (46% of the mean size) in rev-vdW-DF2, 0.50 (55%) in r²SCAN+rVV10, 0.35 (39%) in optB88-vdW and 0.16 (18%) in RPBE. On average rev-vdW-DF2 put the 7 from the gas 0.56 eV (77%) too low, the 5 splittings on the surface 0.29 eV (31%) too low and the 3 recombinations 0.28 eV (22%) too high. In rev-vdW-DF2, 29 differences between them of over 0.2 eV (0.87 on average) were 58% off, and 86% had the right sign. So rev-vdW-DF2 missed our pass mark (0.2 eV and 25%, with differences under 50% off and 85% right in sign). RPBE met it. Trends between faces are barely tested. No measured case had a halogen, a precursor or a large ligand, or was on Mo or a silicide.", "In all 26 whole reactions that were checked against tabulated enthalpies (of metal halides, carbonyls and RuO₄), all four methods put the way from the gaseous precursor to the film too far uphill, by a mean 1.6 to 1.9 eV a molecule (47% to 57% of the mean size). Their spread doesn't show this error, and how it's shared among the steps is unknown.", "A random 162 steps were searched again on PET-MAD alone, about three times as hard and from another seed. In rev-vdW-DF2 its top was over 0.1 eV lower (about 14% of a typical barrier) in 24, and that much higher in 11. Only 10 of the lower ones were converged saddles that lead to the products, and those were at most 0.5 eV lower.", "As a test of the program alone, VASP made r²SCAN+rVV10 single points on the same structures for 1099 steps of smaller fragments without spin. Its barriers differed from our DFT code's by a mean 0.004 eV (0.6% of their mean size), and by at most 0.03."], "outcome": "The top is a saddle that was converged on DFT's forces, with a negative curvature along its mode. DFT relaxations from its two sides gave the structures before and after it. Those could stop at 0.05 eV/Å, so either may be a shelf and no true minimum. It's the highest point of a path of several stages, not all of which DFT followed.", "top_above_the_reactants_eV": {"rev-vdW-DF2": 0.65, "r²SCAN+rVV10": 0.75, "optB88-vdW": 0.69, "RPBE": 0.8, "range": "0.15 eV, 21% of their mean size (0.10 eV without RPBE)"}, "reaction_energy_eV": {"rev-vdW-DF2": -1.61, "r²SCAN+rVV10": -1.67, "optB88-vdW": -1.52, "RPBE": -1.51, "range": "0.16 eV, 10% of their mean size (0.15 eV without RPBE)", "signs": "agree"}, "rates": {"about": "By transition-state theory, at kT/h over the highest in free energy of the top and the two sides, with no tunnelling, diffusion or count of equivalent paths. Where two fragments meet, a constant is per site, and is to be multiplied by both coverages. The adsorbate's atoms vibrate harmonically on a rigid slab, with imaginary modes and those under 50 cm⁻¹ raised to that, which understates the entropy of what is loosely bound.", "°C": [200, 300, 400], "forward": {"rev-vdW-DF2_zero_point_change_to_the_top_eV": -0.13, "rev-vdW-DF2_prefactor_over_the_top_at_300_°C_per_s": "7.2e+12", "log10_rate_constant_per_s": {"rev-vdW-DF2": [7.2, 8.3, 9.0], "r²SCAN+rVV10": [6.2, 7.4, 8.3], "optB88-vdW": [6.9, 8.0, 8.8], "RPBE": [5.7, 7.0, 7.9], "range": [1.5, 1.3, 1.1], "range_without_RPBE": [1.0, 0.9, 0.7]}}, "backward": {"rev-vdW-DF2_zero_point_change_to_the_top_eV": -0.22, "rev-vdW-DF2_prefactor_over_the_top_at_300_°C_per_s": "1.0e+13", "log10_rate_constant_per_s": {"rev-vdW-DF2": [-8.8, -4.9, -2.2], "r²SCAN+rVV10": [-10.5, -6.3, -3.3], "optB88-vdW": [-8.1, -4.4, -1.7], "RPBE": [-9.3, -5.3, -2.5], "range": [2.4, 1.9, 1.6], "range_without_RPBE": [2.4, 1.9, 1.6]}}}, "in_rev-vdW-DF2": {"apart": {"MoH2Cp2*": "Mo to 1 Mo and 1 Si; C to 1 Mo; H to 1 Mo (×3)", "H*": "H to 3 Mo", "MoH2(Cp)*": "Mo to 4 Mo and 2 Si; H to 1 Mo (×2)", "CpH*": "C to 1 Mo and 1 Si; C to 1 Mo (×2); C to 1 Si"}, "along_the_path": {"before": {"eV_against_the_top_on_the_structures_mesh": -0.5, "parting_Mo1–C16_Å": 2.26, "forming_C12–H24_Å": 3.39, "bonded": "Mo to 2 Mo and 2 Si; C to 1 Si; C to 1 Mo; H to 1 Mo (×3); H to 1 Si"}, "top": {"eV_against_the_top_on_the_structures_mesh": 0.0, "parting_Mo1–C16_Å": 2.28, "forming_C12–H24_Å": 1.84, "bonded": "Mo to 2 Mo and 2 Si; C to 1 Si; C to 1 Mo; H to 1 Mo (×3); H to 1 Si"}, "after": {"eV_against_the_top_on_the_structures_mesh": -1.22, "parting_Mo1–C16_Å": 2.25, "forming_C12–H24_Å": 1.11, "bonded": "Mo to 2 Mo and 2 Si; C to 1 Si; C to 1 Mo; H to 1 Mo (×2); H to 1 Si"}}, "at_the_top": {"bonds_to_the_slab_Å": {"Mo1–Si(s)": [2.59, 2.88], "Mo1–Mo(s)": [2.68, 3.08], "C14–Si(s)": [1.97], "C16–Mo(s)": [2.47], "H17–Mo(s)": [1.9], "H22–Mo(s)": [1.91], "H23–Si(s)": [1.82], "H24–Mo(s)": [1.91]}, "own_bonds_Å": {"Mo1–C2": 2.3, "Mo1–C4": 2.34, "C2–C4": 1.43, "Mo1–C6": 2.36, "C4–C6": 1.42, "Mo1–C8": 2.34, "C6–C8": 1.43, "Mo1–C10": 2.31, "C2–C10": 1.44, "C8–C10": 1.43, "C12–C14": 1.49, "Mo1–C16": 2.28, "C14–C16": 1.54, "C16–H17": 1.21, "C16–C18": 1.48, "C12–C20": 1.42, "C18–C20": 1.38, "Mo1–H22": 1.82, "Mo1–H23": 1.81}, "bader_charge_e": -0.99, "bader_charges_e": {"Mo1": 1.02, "C2": -0.15, "C4": -0.11, "C6": -0.1, "C8": -0.1, "C10": -0.14, "C12": -0.03, "C14": -0.53, "C16": -0.35, "C18": -0.05, "C20": -0.03}, "work_function_eV": {"clean": 4.7, "with_it": 3.99}, "d_band_centre_of_the_bonded_atoms_when_clean_eV": -0.28, "largest_move_of_a_slab_atom_Å": 0.19, "wavenumbers_cm-1": "804i 59 74 74 100 119 137 165 178 218 252 288 303 348 355 363 468 536 581 585 588 619 687 725 752 775 783 789 805 813 821 831 854 864 877 887 906 916 947 973 992 998 1034 1048 1052 1059 1093 1102 1112 1144 1156 1246 1265 1334 1339 1356 1363 1398 1404 1407 1413 1445 1724 2925 3091 3105 3117 3133 3137 3147 3149 3159", "structure_Å": "Mo1 0.00 0.00 1.81; C2 -1.28 1.08 3.38; H3 -1.73 2.05 3.19; C4 0.00 0.84 3.99; H5 0.71 1.60 4.31; C6 0.19 -0.56 4.10; H7 1.06 -1.06 4.50; C8 -0.97 -1.21 3.56; H9 -1.13 -2.28 3.50; C10 -1.88 -0.20 3.13; H11 -2.88 -0.37 2.74; C12 2.34 3.83 2.44; H13 2.31 4.83 2.86; C14 1.15 3.19 1.82; H15 0.26 3.35 2.45; C16 1.51 1.70 1.66; H17 2.05 1.62 0.58; C18 2.78 1.57 2.40; H19 3.34 0.64 2.50; C20 3.21 2.80 2.88; H21 4.13 2.96 3.44; H22 -0.20 -1.74 1.32; H23 1.55 -0.93 1.81; H24 3.48 4.51 1.17; Mo(s) -0.51 -1.89 -0.56; Mo(s) 0.63 1.08 -0.57; Si(s) -1.87 0.23 0.03; Si(s) 2.01 -1.07 0.06; Si(s) 0.45 3.74 0.06; Mo(s) 4.30 5.00 -0.49"}}, "notes": ["Whatever has over nine atoms other than H is in a wider cell than the rest. Each energy is taken against its own cell's clean slab."], "run_times": ["a search for a fragment's poses with the learned potential PET-MAD (131 atoms): 2,001 s on 16 vCPUs (Intel Xeon).", "a search for a step's saddles with the learned potential PET-MAD (132 atoms): 7,862 s on 16 vCPUs (Intel Xeon).", "rev-vdW-DF2 search for a saddle and its ends in our DFT code, with the learned potential PET-MAD choosing the steps, 2 runs (132 atoms): 1,908 to 3,109 s each on 16 vCPUs (AMD EPYC, Intel Xeon).", "rev-vdW-DF2 relaxation of a slab in our DFT code (108 atoms): 55 s on 16 vCPUs (AMD EPYC).", "rev-vdW-DF2 single point on a slab in our DFT code, with a search for lower electronic states, 3 runs (108 to 132 atoms): 33 to 1,025 s each on 16 vCPUs (AMD EPYC, Intel Xeon).", "r²SCAN+rVV10 single point on a slab in our DFT code, with a search for lower electronic states, 2 runs (108 to 132 atoms): 122 to 597 s each on 16 vCPUs (AMD EPYC, Intel Xeon).", "optB88-vdW single point on a slab in our DFT code, with a search for lower electronic states, 2 runs (108 to 132 atoms): 48 to 102 s each on 16 vCPUs (AMD EPYC, Intel Xeon).", "RPBE single point on a slab in our DFT code, with a search for lower electronic states, 2 runs (108 to 132 atoms): 31 to 86 s each on 16 vCPUs (AMD EPYC).", "searches for saddles and their ends with a learned potential, and not DFT (132 atoms): 35 s on one shared H100.", "rev-vdW-DF2 force constants of an adsorbate by finite differences in our DFT code, 4 runs (132 atoms): 1,147 to 1,637 s each on 16 vCPUs (AMD EPYC)."]}